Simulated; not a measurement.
{"formula": "BiPO4", "space_group": "P2_1/m", "property": "point defect", "of": {"defect": "N on O's site", "site": ["O", "2e", 0.7639, 0.25, 0.324]}, "method": {"name": "r²SCAN supercell at one k-point, searched from several starting structures in PBEsol, relaxed in VASP, given its energies by single points in our DFT code, corrected for its size, and set against HSE06's band edges", "program": "VASP 6.6.1 for the supercells' structures, with our DFT code for their energies, our DFT code for the band edges and the permittivity, and pydefect 0.10.1 for the correction", "known_error": "Twenty-four acceptors' levels were 0.26 eV from measured ones on average, and mostly too deep; formation energies were 0.5 eV off for Schottky and Frenkel pairs, nearly all in halides, and a like calculation of neutral oxygen vacancies was 0.8 eV off. All those tests but the oxygen vacancies' had VASP's energies for the supercells, and not our DFT code's. The cells weren't relaxed again in our DFT code, which would usually change the energies only slightly. A capture's relaxation and emission peak are more sensitive to that."}, "notes": ["Each charge's spin was chosen at a k-point that splits degenerate levels, and in PBEsol unless another came close there, so a higher one may be the true one. Only the nearest neighbours are listed, so longer bonds may be left out. In such a compound of Bi, HSE06's gap may be too wide as well as too narrow, and the levels' depths err with it. The edges' error also passes into the formation energies of charged states, and of those with a shallow or localised carrier.", "The remaining notes are on the crystal's structure and ground state.", "With spin–orbit coupling a gap in r²SCAN is usually too narrow, so it needn't be nearer the real one than the gap without."], "caution": "Some of these results are doubtful; see the notes after them.", "values": {"host_band_gap_eV": 5.29, "stable_charges": [1, 0, -1], "transition_levels": [{"charges": "+1/0", "above_valence_band_eV": null, "below_conduction_band_eV": null}, {"charges": "0/-1", "above_valence_band_eV": 1.65, "below_conduction_band_eV": 3.64}], "formation_energy_with_fermi_level_at_valence_band_top_eV": {"+1": null, "0": 2.78, "-1": 4.43}, "formation_energy_with_fermi_level_in_mid_gap_eV": 1.79, "growth_for_these_energies": {"favours_the_defect": "most", "chemical_potentials_from_elements_at_0_K_eV": {"N": -1.03, "O": -3.09}, "in_equilibrium_with": ["elemental Bi", "N₂ gas at 1000 K and 1 bar", "solid Bi₂P₄O₁₃ from the Materials Project"]}, "unpaired_electrons": {"+1": null, "0": 1, "-1": 0}, "capture_of_a_carrier": {"charge_before": 0, "captures": "electron", "zero_phonon_line_eV": 3.64, "relaxation_energy_eV": 1.33, "mean_phonon_energy_meV": 68, "huang_rhys_factor": 19.6, "classical_barrier_to_nonradiative_capture_eV": 1.01, "emission_peak_if_radiative_eV": 2.31, "emission_width_at_300_K_eV": 0.76}}, "structure": {"cell": {"a": 4.729, "b": 7.105, "c": 4.883, "beta": 96.7}, "sites": [["Bi", "2e", 0.1627, 0.25, 0.1398], ["P", "2e", 0.6933, 0.25, 0.6259], ["O", "2e", 0.3675, 0.25, 0.605], ["O", "2e", 0.7639, 0.25, 0.324], ["O", "4f", 0.1741, 0.5801, 0.2094]], "relaxed_in": "r²SCAN", "starting_structure": "a calculated one from the Materials Project"}, "ground_state": {"method": "r²SCAN", "program": "our DFT code", "energy_above_hull_meV_per_atom": 0, "magnetic_order": "none"}, "notes_on_the_results": {"notes": ["Charges from +3 to −1 were calculated, in a supercell of 48 atoms whose images lie 9.5 Å apart. There, at one mean-value k-point, away from Γ, VASP relaxed 18 defect structures with PBEsol, and then, with r²SCAN, the best at each charge that the defect held. A relaxation stops, often at its first step in the second functional, once it is predicted to gain under 4 meV more in the first or 8 meV in the second, and that gain is counted. One that runs out of steps may have up to 50 meV left. The size correction (after Kumagai and Oba) uses a static permittivity of 9 to 33 by axis. Of three sites it is on the one that is lowest at a charge of −1, by 0.13 and 0.29 eV in PBEsol. Its other charges were started only there, and on another site its levels may differ.", "Aligned by the mean electrostatic potential, HSE06's valence-band top lies 0.56 eV below r²SCAN's, and its conduction-band bottom 0.22 eV above r²SCAN's, whose gap is 4.51 eV with the supercell's settings. These values leave out spin–orbit coupling, which narrows the ground state's gap by 0.65 eV. Unless it is said below, a deep level stays put while those edges move, so its depth changes by that edge's shift.", "The formation energies and levels are from single points in our DFT code with r²SCAN, at the same k-point, on the structures that VASP relaxed: the perfect cell's and the defect's at charges of +3, +1, 0 and −1. The elements' energies are our DFT code's too, as the chemical potentials are. The structures, the spins, the orbitals that decide which states count and the relaxation that follows a capture are VASP's. So are r²SCAN's own gap and band edges above, and the energy by which the perfect crystal traps a carrier, which therefore compares only roughly with the energies here.", "At a charge of −1, it has 1 P at 1.58 Å and 1 Bi at 2.17 Å, where O had 1 P at 1.55 Å and 1 Bi at 2.18 Å. At a charge of 0, with one unpaired electron and 72% of the atoms' spin on one N, it has 1 P at 1.65 Å and 1 Bi at 2.25 Å, where O had 1 P at 1.55 Å and 1 Bi at 2.18 Å. At a charge of +1, with two unpaired electrons and 72% of the atoms' spin on one N, it has 1 P at 1.69 Å and 1 Bi at 2.39 Å, where O had 1 P at 1.55 Å and 1 Bi at 2.18 Å.", "At a charge of 0 the defect can capture an electron from the conduction-band bottom, which frees 3.64 eV. The atoms then move, by 3.7 amu^½ Å in mass-weighted distance, and give 1.33 eV to phonons, so the emission peaks at 2.31 eV. Of that relaxation, 0.55 eV is the correction for the cell's size, mostly for the ions' polarisation beyond it. The motion and its forces are only those within the cell. By the forces that set off that motion, the phonons' mean energy is 68 meV, and so the Huang–Rhys factor is 20. That makes the band 0.71 eV wide at half its height in the cold, and 0.76 eV at 300 K. The two states' parabolas cross 1.0 eV up, which is the classical barrier to capture without light. Any error in HSE06's gap passes into these energies. Stiff modes rule the phonons' mean energy, so the Huang–Rhys factor is a lower bound. The electron is taken from its band's edge, though by this method it first traps itself in this crystal, by 0.85 eV, which would lower the zero-phonon line by as much. In our tests in GaN, this method's emission peaks were 0.15 to 0.9 eV too low.", "N₂ and O₂ are taken as no richer than at 1000 K and 1 bar, and all else is at 0 K. With the Fermi level less than 0.86 eV below the conduction-band bottom its energy is below zero, so it would form until it had pushed the Fermi level back.", "With two or more holes, this defect may have a lower structure than the search found, since the atoms around it can then bond or move in more ways than were tried. So the values that this is likeliest to change aren't given, and the others are for the structures that were found.", "The remaining notes are on the crystal's structure and ground state.", "The crystal's relaxation moved far from the starting structure.", "Without spin–orbit coupling, a wide gap in r²SCAN of an oxide of Bi is typically within about 10% of the measured edge of absorption."]}, "run_times": {"this_property": ["Our DFT code, r²SCAN single point, 6 runs: from 10 s (12 atoms, 60 k-points) to 21 s (48 atoms, 1 k-point, spin-polarised) on 4 vCPUs (Intel Xeon), summing to 93 s.", "Our DFT code, HSE06 single point with band energies (12 atoms, 45 k-points, bands at 8 k-points): 61 s on 16 vCPUs (AMD EPYC).", "Our DFT code, r²SCAN single point with band energies (12 atoms, 108 k-points, bands at 4 k-points): 9 s on 4 vCPUs (AMD EPYC).", "Our DFT code, r²SCAN DFPT Γ-point phonons, permittivity and Born charges with their ground state (12 atoms, 60 k-points, further k-points of its own for the field's response): 26 s on 16 vCPUs (AMD EPYC).", "pydefect, finite-size charge corrections, 21 runs: 2 to 3 s each on 4 vCPUs (AMD EPYC), summing to 45 s.", "Its runs, timed or not, include those on the perfect crystal, and any on an element, but not those behind its hull of competing phases."]}}